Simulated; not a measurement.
{"formula": "CsNiPS4", "space_group": "I4/mcm", "property": "orbital make-up of the electronic states", "method": {"name": "r²SCAN+rVV10, with Löwdin's projections of the states", "program": "our DFT code", "known_error": "In our tests on 61 crystals, our DFT code and VASP agreed within 0.05 eV on a centre and 1 point on a share nine times in ten, but another choice of orbitals often changes a share by 10 to 60% of itself, and typically moves a centre by 0.1 eV, or by 0.3 for an early metal's d and 0.7 for a metal's p."}, "notes": ["Our DFT code projects the states on free atoms' orbitals, made orthogonal by Löwdin's method, and our own script averages over energy, so counts and shares are approximate.", "A shell's centre is the mean energy of the middle 80% of its filled states, over all its element's atoms, and its marks are the means around their 10% and 90% points. Its count includes its share of the bonds, so a formally empty shell has one too.", "Energies are from the valence-band top, and states are counted down to −12 eV, or −17 for Cs 5p, P 3p and S 3p. A shell may have gaps between its marks, so its centre is a mean and needn't be a level. Weight in a distant band can pull a mark far out, and the centre too.", "The shares of the highest filled and the lowest empty state are means over any states that are degenerate with them. Those within 0.3 eV can differ, since a flatter band nearby can outweigh that state.", "The rest of the states lies in shells that aren't named, such as most elements' outer s, or in no orbital, as between the atoms. Most metals' empty p shells aren't projected on, so their neighbours' counts and shares take in part of that weight.", "The empty d shell of Cs isn't projected on, so the other atoms' shares take in part of that weight.", "These states are calculated without spin–orbit coupling, which would split Cs 5p.", "The remaining notes are on the crystal's structure and ground state.", "The gap in r²SCAN+rVV10 is typically 20 to 30% too narrow, by our tests."], "values": {"filled_shells": {"Cs 5p": {"electrons_per_atom": 6.0, "centre_eV": -8.15, "lower_mark_eV": -8.3, "upper_mark_eV": -7.8}, "Ni 3d": {"electrons_per_atom": 8.8, "centre_eV": -1.1, "lower_mark_eV": -3.5, "upper_mark_eV": -0.2}, "P 3p": {"electrons_per_atom": 2.8, "centre_eV": null, "lower_mark_eV": null, "upper_mark_eV": -5.0}, "S 3p": {"electrons_per_atom": 4.6, "centre_eV": -3.35, "lower_mark_eV": -6.7, "upper_mark_eV": -1.4}}, "shares_within_0.3_eV_of_the_valence_band_top_percent": {"Ni 3d": 77, "S 3p": 19, "the rest": 3}, "shares_within_0.3_eV_of_the_conduction_band_bottom_percent": {"Ni 3d": 44, "S 3p": 43, "P 3p": 2, "the rest": 10}, "shares_of_the_highest_filled_state_percent": {"Ni 3d": 66, "S 3p": 33, "the rest": 1}, "shares_of_the_lowest_empty_state_percent": {"Ni 3d": 46, "S 3p": 41, "P 3p": 1, "the rest": 12}}, "structure": {"cell": {"a": 8.434, "c": 11.793}, "sites": [["Cs", "4a", 0, 0, 0.25], ["Ni", "4d", 0, 0.5, 0], ["P", "4b", 0, 0.5, 0.25], ["S", "16l", 0.1278, 0.6278, 0.1343]], "relaxed_in": "r²SCAN+rVV10", "starting_structure": "a calculated one from the Open Quantum Materials Database"}, "ground_state": {"method": "r²SCAN+rVV10", "program": "our DFT code", "energy_above_hull_meV_per_atom": 48, "magnetic_order": "none"}, "notes_on_the_results": {"notes": ["Part of P 3p lies far down, among the s bands, which pull its lower mark down to −14.1 eV, and can pull its centre too, which comes out at −8.45 eV, so neither is given as a value.", "The highest energy at which Cs 5p holds most of the states is −7.80 eV, and the next band begins 1.35 eV above that."]}, "run_times": {"this_property": ["Our DFT code, r²SCAN+rVV10 single point with density of states (14 atoms, 5×5×5 k-mesh, 10×10×10 k-mesh for the density of states): 36 s on 16 vCPUs (Intel Xeon)."]}}